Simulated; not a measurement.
{"property": "capture of carriers at a defect's level", "host": "Hf₀.₅Zr₀.₅O₂ in hafnia's polar orthorhombic form, with Hf and Zr in alternate (001) planes", "formula": "HfZrO4", "space_group": "Pc", "defect": "Al on a site of Zr next to Ti on a site of Hf", "symbol": "Al_Zr–Ti_Hf", "level": "(-2/-3)", "series": ["Capture at the levels of Al_Zr–Ti_Hf in Hf₀.₅Zr₀.₅O₂ in hafnia's polar orthorhombic form, with Hf and Zr in alternate (001) planes", "Capture at the (-2/-3) level of Al_Zr in Hf₀.₅Zr₀.₅O₂ in hafnia's polar orthorhombic form, with Hf and Zr in alternate (001) planes, alone and with a neighbouring defect", "Capture at the (-2/-3) level of Ti_Hf in Hf₀.₅Zr₀.₅O₂ in hafnia's polar orthorhombic form, with Hf and Zr in alternate (001) planes, alone and with a neighbouring defect"], "method": "Every value is calculated by DFT, and not measured, in our plane-wave PAW DFT code. Each is under its method's name: the screened hybrid HSE06; DD-r²SCAN, which is r²SCAN with a share of 1/ε∞ = 0.205 of unscreened exact exchange; the middle-range hybrid HISS; or plain r²SCAN, whose gap is too narrow. The cell has 144 sites, on r²SCAN's lattice, with one mean-value k-point and smooth cutoffs centred on 510 eV (HSE06 and HISS) and 540 eV (DD-r²SCAN and r²SCAN). Each charge's start came from a search of many sites, shapes and spins in r²SCAN and HSE06, on an earlier build. HSE06 relaxed those starts. To find two states that a downhill path joins, one charge's structure is then given the other charge and relaxed. Each method relaxed both states at those spins, and followed each along the line through the minima, with closed shells kept unpolarised. Lower electronic states were searched for at both minima's structures, and not at the other points. The points take a looser SCF tolerance than the default, which moved a test's energy by under 0.2 meV. Where the carrier leaves its orbital on the defect, the difference of the two curves is extended as a straight line. Levels have Kumagai and Oba's correction (Phys. Rev. B 89, 195205), and count from that method's own band edges. The ions beyond the cell are added, as a second vibration that a point charge displaces, to the relaxation energies, Huang–Rhys factors, light, barriers and cross-sections. Cross-sections follow Alkauskas, Yan and Van de Walle (Phys. Rev. B 90, 075202), on each method's anharmonic curves. All take HSE06's electron–phonon coupling with the bands within 26 meV of the edge, uncorrected for the cell's charge, and a point charge's Sommerfeld factor at HSE06's harmonic mean mass. That analysis is by our own code. There is no spin–orbit coupling, dispersion term, vibrational entropy or narrowing of the gap by vibrations.", "lab_check": {"result": "This kind missed most of the marks that were set before it was compared with measurements. Only its levels passed. The figures are HSE06's, mostly for Si, Ge and GaN, and no gate oxide or silicon nitride was checked.", "levels": "Passed in HSE06 and DD-r²SCAN, and missed in the other two. 55 of 57 were found, and missed by 0.13 eV on average (10% of the gap), and by up to 0.67. DD-r²SCAN's missed by 0.13, HISS's by 0.18 and r²SCAN's by 0.28. Differences within a host missed by 0.14 eV, which is 90% of their mean size, though those over 0.2 eV had the right sign in 93% of pairs. The only three in oxides (Ga₂O₃ and ZnO) were all about 0.4 eV too shallow (34 to 71% of their depth). HSE06's gaps of GaN and AlN are 8% too narrow, and the other hybrids' 5 to 16% too wide. Oxides' gaps may be further off.", "relaxation_energies": "Missed. 20 were too large by 0.17 eV on average (53% of the measured mean), as an offset and not a factor, and the other hybrids' were larger still. In GaN about 0.07 eV of that comes from how the measured ones are defined. Changes within a host were good to 28%, and those over 0.1 eV had the right sign in 96% of pairs. Ten phonon energies were 37% too low, largely as they leave out the ions beyond the cell.", "light": "Missed. All 16 energies were too low, by 0.45 eV on average (17%; DD-r²SCAN's missed by 12% and HISS's by 11%) and by up to 1.3 in ZnO, though changes over 0.2 eV within a host all had the right sign. Ten widths in GaN were within 11% on average, but their order was unreliable.", "cross_sections": "Missed badly. 30 of 44 got a value. The 16 that release under three times their relaxation energy were off by a median factor of 10, and by up to 10⁵. The other 14 were off by a median factor of about 6,000, and by up to 10¹⁰ or more, nearly all too low, as were all 7 at attractive centres.", "barriers": "Missed. The cross-sections' own had a value for only 11, which missed by 0.02 eV on average, or as much as their size. Of the 16 classical barriers on the curves, 8 were under 0.1 eV, and the rest were 0.12 to 2.3 eV. So a high barrier or a small cross-section here doesn't show that the real capture is slow."}, "known_error": "A random sample, of 69 levels of 25 defects, was repeated in HSE06 in a cell about twice as large, at one k-point. In gaps over 2 eV the levels moved by 0.3% of the gap on average, the relaxation energies by 1.5% of their mean and the barriers by 5% of theirs. In narrower gaps those were 1.3%, 7% and 27%, the last mostly in a few cases. Cross-sections typically moved under twofold, but at worst by over 10⁵ (in Ge). By the later, fuller set of those repeats, about one in nine distances between the minima, and one in seven Huang–Rhys factors, moved by 10% or more. Searching 26 crossings in all coordinates changed their barriers by about 20% of their mean, and lowered 5 by over 0.1 eV. In a small cell, VASP's HSE06 repeated 172 sums of the two relaxation energies to 0.3% of their mean in the wider gaps, and to 0.5% in the narrower. In one more it ended in another electronic state, and was 55% higher. A barrier that rests on an extended curve is rough. Searching 61 defects again, with three times the random moves, found a lower state at 7 of their 183 stable charges (4%).", "definitions": "Q is the mass-weighted distance along the straight line from the higher charge's minimum (x = 0) to the lower's (x = 1). A charge's relaxation energy is its energy at the other's structure above its own minimum. Its phonon energy is from the cell's curvature along Q about that minimum, and its Huang–Rhys factor counts the phonons in its relaxation. A barrier on the curves is the least classical energy at which the two states meet, with the carrier at its band's edge. Tunnelling or a crossing off the line can make a real activation energy far lower, and a repulsive centre's field adds to it. Marcus's is (released − λ)²/4λ, for the mean relaxation energy λ, where the two are within twofold. A capture is inverted if it releases more than the final charge's relaxation energy. Light's energies are vertical ones, between the level and that band's edge. They're given where they lie in the gap and both charges keep the carrier on the defect, and don't show that it glows. A width is at half height, for a Gaussian. It takes one vibration along the line for all those in the cell, and so is narrower than they would give wherever soft and stiff ones both take part. A cross-section is for direct capture by many phonons alone, into one final structure, and is the coefficient over √(3kT/m), with the density-of-states mass. It leaves out capture through excited or hydrogen-like states, other vibrations, Auger capture and light, so a real one can be far larger. The carrier is taken to be in its band, though many oxides trap holes by themselves. A host's atom between the sites, with an empty site beside it, has sometimes just swung aside by about 1 Å, with its bonds whole. A small v is a vacancy.", "notes_with_values_in_HSE06_unless_they_name_another_method": ["In this host HSE06 traps a hole with no defect, about 0.35 eV from its band's edge. So a defect binds one only by as much as its level is deeper than that.", "Some of these results are doubtful; see the notes after them."], "band_gap_eV": {"HSE06": 5.62, "DD-r²SCAN": 6.33, "HISS": 6.49, "r²SCAN": 4.47}, "level_above_valence_band_eV": {"HSE06": 5.21, "DD-r²SCAN": 5.5, "HISS": 5.78, "r²SCAN": 4.32}, "distance_between_the_minima_u½Å": {"HSE06": 1.81, "DD-r²SCAN": 1.87, "HISS": 1.89, "r²SCAN": 1.54}, "longest_move_of_an_atom_Å": {"HSE06": 0.19, "DD-r²SCAN": 0.2, "HISS": 0.2, "r²SCAN": 0.16}, "part_of_each_relaxation_energy_from_ions_beyond_the_cell_eV": 0.29, "states": [{"charge": -2, "net_spin_μB": 1, "structure_in_HSE06": "One Al lies on a 7-fold site of Zr, with 6 O at 1.91 to 2.14 Å. One Ti lies on a 7-fold site of Hf, with 6 O at 2.01 to 2.19 Å. Those two atoms are 4.11 Å apart.", "relaxation_energy_eV": {"HSE06": 0.97, "DD-r²SCAN": 1.03, "HISS": 1.1, "r²SCAN": 0.73}, "phonon_energy_meV": {"HSE06": 44, "DD-r²SCAN": 44, "HISS": 47, "r²SCAN": 40}, "Huang_Rhys_factor": {"HSE06": 19.0, "DD-r²SCAN": 20.0, "HISS": 21.0, "r²SCAN": 15.0}}, {"charge": -3, "net_spin_μB": 2, "structure_in_HSE06": "One Al lies on a 7-fold site of Zr, with 6 O at 1.91 to 2.12 Å. One Ti lies on a 7-fold site of Hf, with 7 O at 2.11 to 2.65 Å. Those two atoms are 4.03 Å apart.", "relaxation_energy_eV": {"HSE06": 0.85, "DD-r²SCAN": 0.94, "HISS": 1.08, "r²SCAN": 0.6}, "phonon_energy_meV": {"HSE06": 39, "DD-r²SCAN": 40, "HISS": 43, "r²SCAN": 35}, "Huang_Rhys_factor": {"HSE06": 18.0, "DD-r²SCAN": 20.0, "HISS": 22.0, "r²SCAN": 12.0}}], "electron_capture": {"reaction": "Al_Zr–Ti_Hf(-2) + e⁻ → Al_Zr–Ti_Hf(-3)", "centre": "repulsive", "energy_released_eV": {"HSE06": 0.41, "DD-r²SCAN": 0.83, "HISS": 0.72, "r²SCAN": 0.14}, "barrier_on_the_curves_eV": {"HSE06": 0.07, "DD-r²SCAN": 0.0, "HISS": 0.03}, "Marcus's_barrier_eV": {"HSE06": 0.07, "DD-r²SCAN": 0.01, "HISS": 0.03, "r²SCAN": 0.1}, "absorbed_light_that_frees_the_carrier_eV": {"HSE06": 1.38, "DD-r²SCAN": 1.86, "HISS": 1.82, "r²SCAN": 0.88}, "direct_multiphonon_cross_section_at_300_K_cm²": {"HSE06": 1.2e-19, "DD-r²SCAN": 1.1e-18, "HISS": 3.7e-19, "r²SCAN": 2.6e-20}, "its_range_among_the_hybrids_in_decades": 1.0, "in_HSE06": {"coupling_eV_per_u½Å": 0.018, "coupling_taken_at": "Al_Zr–Ti_Hf(-3)", "Sommerfeld_factor_at_300_K": 0.0004, "coefficient_at_300_K_cm³_per_s": 1e-12, "cross_section_cm²": {"150 K": 7.3e-21, "450 K": 4.7e-19}, "its_activation_energy_near_300_K_eV": 0.1}}, "hole_capture": {"reaction": "Al_Zr–Ti_Hf(-3) + h⁺ → Al_Zr–Ti_Hf(-2)", "centre": "attractive", "energy_released_eV": {"HSE06": 5.21, "DD-r²SCAN": 5.5, "HISS": 5.78, "r²SCAN": 4.32}, "barrier_rests_on_an_extended_curve_in": "HSE06, DD-r²SCAN and HISS", "barrier_on_the_curves_eV": {"HSE06": "over 2.5", "DD-r²SCAN": "over 2.5", "HISS": "over 2.5", "r²SCAN": "over 2.5"}, "Marcus's_barrier_eV": {"HSE06": "over 2.5", "DD-r²SCAN": "over 2.5", "HISS": "over 2.5", "r²SCAN": "over 2.5"}, "emitted_light_eV": {"HSE06": 4.24, "DD-r²SCAN": 4.47, "HISS": 4.67, "r²SCAN": 3.59}, "its_width_at_0_K_eV": {"HSE06": 0.54, "DD-r²SCAN": 0.55, "r²SCAN": 0.49}, "doubts_on_the_cross_section": "In HSE06 the capture releases over three times its relaxation energy, where one vibration gives far too little, and other routes usually take over. An attractive centre often captures much faster through its hydrogen-like states.", "direct_multiphonon_cross_section_at_300_K_cm²": {"HSE06": "under 1e-24", "DD-r²SCAN": "under 1e-24", "HISS": "under 1e-24", "r²SCAN": "under 1e-24"}, "in_HSE06": {"coupling_eV_per_u½Å": 0.012, "coupling_taken_at": "Al_Zr–Ti_Hf(-2)", "Sommerfeld_factor_at_300_K": 27.0}}, "agreement_between_methods": {"the_level_lies": {"in the gap's upper half": "HSE06, DD-r²SCAN, HISS and r²SCAN"}, "the_lower_barrier_on_the_curves_is": {"the electron's": "HSE06, DD-r²SCAN, HISS and r²SCAN"}, "the_electron's_capture_is": {"not inverted": "HSE06, DD-r²SCAN, HISS and r²SCAN"}, "the_hole's_capture_is": {"inverted": "HSE06, DD-r²SCAN, HISS and r²SCAN"}, "range_of_λ_among_the_hybrids_as_percent_of_its_mean": 18}, "atoms_in_HSE06": {"orbital_that_takes_the_carrier": "By Löwdin's projections at x = 0.5 and one k-point, which can make like atoms differ, it has 84% on Ti1 (mostly d), and 1% on the half of the atoms that is furthest from the defect.", "bonds_and_near_distances_that_change_most_Å_from_-2_to_-3": ["O5–Ti1 2.013 → 2.171", "O8–Ti1 2.076 → 2.233", "O1–Ti1 2.793 → 2.647", "O8–Hf1 2.283 → 2.162", "Zr1–O9 2.307 → 2.199", "O10–Ti1 2.115 → 2.215"], "columns": "atom | place at x = 0, in Å from the defect's middle | move to x = 1, in Å | moments at x = 0 and 1, in μB | Bader charges likewise", "nearest_atoms": ["Al1 | -1.64 -0.01 -1.24 | 0.00 -0.01 0.01 | 0.00 0.00 | 2.59 2.58", "Ti1 | 1.64 0.01 1.24 | -0.07 0.05 -0.04 | 0.87 1.58 | 2.10 1.67", "O1 | -0.32 1.10 -0.42 | 0.04 -0.03 0.03 | 0.00 0.01 | -1.46 -1.47", "O2 | -2.03 -0.94 0.39 | -0.01 0.00 0.01 | 0.00 0.00 | -1.48 -1.48", "O3 | -0.62 -1.42 -2.07 | -0.01 0.01 -0.01 | 0.00 0.00 | -1.48 -1.49", "O4 | -3.20 -0.93 -2.06 | -0.01 0.00 0.01 | 0.00 0.00 | -1.44 -1.44", "O5 | 2.06 -0.95 2.96 | 0.00 0.01 0.11 | 0.00 0.01 | -1.35 -1.36", "O6 | -2.35 1.31 -2.60 | 0.00 0.00 0.00 | 0.00 0.00 | -1.47 -1.47", "O7 | 0.63 -1.59 0.51 | -0.04 -0.07 -0.02 | 0.01 0.03 | -1.35 -1.35", "O8 | 2.51 1.37 -0.07 | 0.14 0.11 -0.08 | 0.00 0.03 | -1.39 -1.41", "O9 | 0.14 1.05 2.30 | -0.09 0.01 0.07 | 0.02 0.03 | -1.39 -1.39", "O10 | 3.24 -1.03 0.33 | 0.02 -0.01 -0.05 | 0.02 0.03 | -1.37 -1.38", "O11 | -2.80 1.38 -0.11 | 0.02 -0.01 -0.01 | 0.00 0.00 | -1.42 -1.43", "O12 | 2.80 1.43 2.45 | -0.02 0.07 0.02 | 0.01 0.03 | -1.38 -1.39", "Hf1 | 4.13 2.41 1.16 | 0.00 -0.02 -0.02 | 0.00 0.02 | 2.77 2.77", "Zr1 | -1.46 0.08 3.66 | 0.00 0.01 0.00 | 0.00 0.01 | 2.73 2.72"]}, "curves_in_HSE06": {"columns": "x | Q in u½Å | the cell's energy in eV above its own minimum, of Al_Zr–Ti_Hf(-2) | of Al_Zr–Ti_Hf(-3). Brackets mark a point that the curve leaves out, as one charge's electrons are changing their state there or before it, and a dash one that wasn't obtained.", "points": ["-1.74 | -3.15 | 2.587 | –", "-1.30 | -2.35 | 1.412 | –", "-0.87 | -1.58 | 0.615 | –", "-0.44 | -0.80 | 0.151 | (0.839)", "0.00 | 0.00 | 0.000 | 0.565", "0.25 | 0.45 | 0.045 | 0.328", "0.50 | 0.90 | 0.178 | 0.149", "0.75 | 1.36 | 0.392 | 0.038", "1.00 | 1.81 | 0.683 | 0.000", "1.48 | 2.68 | (1.422) | 0.144", "1.99 | 3.59 | – | 0.602", "2.50 | 4.52 | – | 1.400", "3.04 | 5.50 | – | 2.600"]}, "host_crystal": {"primitive_cell_Å": ["0.0000 5.0511 0.0000", "-0.0077 0.0000 5.0781", "5.2654 0.0000 -0.0080"], "supercell_matrix": [[-2, 1, -1], [1, -2, -1], [-1, -2, 1]], "nearest_image_Å": 12.5, "means_over_directions_in_r²SCAN": {"optical_permittivity": 4.88, "static_permittivity": 23.6, "mean_longitudinal_optical_phonon_meV": 83}, "masses_of_one_band_and_valley_in_HSE06": {"electron": {"density_of_states": 1.8, "harmonic_mean": 1.8}, "hole": {"density_of_states": 2.5, "harmonic_mean": 1.7}}}, "notes_on_the_results": {"notes_with_values_in_HSE06_unless_they_name_another_method": ["In the search for starts this pair at -3 lay above its separated parts at every Fermi level, so there it isn't bound, and would last only while they can't move.", "In HISS the carrier changes its orbital on the defect between the minima. The curves keep to one orbital, so barriers beyond that change are less sure."]}, "run_times": ["HSE06 relaxation and search for lower electronic states in our DFT code, 3 runs (144 atoms): 38 to 72 s each on one H100.", "HSE06 in our DFT code: both charges' relaxations, the points of both curves, and the searches for lower electronic states (144 atoms): 412 s on one H100.", "HSE06 relaxation of the perfect supercell, and band edges in the primitive cell, in our DFT code (144 atoms): 24 s on one H200.", "HSE06 electron–phonon couplings with the band edges in our DFT code (144 atoms): 245 s on one H100.", "DD-r²SCAN in our DFT code: both charges' relaxations, the points of both curves, and the searches for lower electronic states (144 atoms): 466 s on one H100.", "DD-r²SCAN relaxation of the perfect supercell, and band edges in the primitive cell, in our DFT code (144 atoms): 24 s on one H200.", "HISS in our DFT code: both charges' relaxations, the points of both curves, and the searches for lower electronic states (144 atoms): 401 s on one H100.", "HISS relaxation of the perfect supercell, and band edges in the primitive cell, in our DFT code (144 atoms): 34 s on one H200.", "r²SCAN in our DFT code: both charges' relaxations, the points of both curves, and the searches for lower electronic states (144 atoms): 1,294 s on 32 vCPUs (Intel Xeon 6975P-C).", "r²SCAN relaxation of the perfect supercell, and band edges in the primitive cell, in our DFT code (144 atoms): 17 s on 32 vCPUs (AMD EPYC)."]}